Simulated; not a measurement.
{"formula": "C2H2BNF4", "space_group": "P2_1", "property": "relaxed structure and formation energy", "method": {"name": "r²SCAN+rVV10", "program": "dft", "known_error": "On molecular and organic crystals with hydrogen in our tests, none with a Hubbard U, it put 14 formation energies 0.1 eV per atom below their measured enthalpies, and made volumes 5% too small, on average. Its competing phases and elements may have used any of our builds. Put on one zero, their energies agreed within 0.13 meV per atom in nine of ten, but about one magnetic run in fifty ended in another state."}, "notes": ["The hull is built from a list of measured and predicted phases of these elements, in the same method. Most of those were relaxed by a learned potential and then loosely by DFT, which in a few left the potential's cell as it was.", "The formation energy leaves out zero-point energy, which matters with so much hydrogen.", "The cohesive energy is relative to free atoms, and not to free molecules.", "An organic compound can lie far above the hull and still keep, since its bonds change only over high barriers.", "A label such as C1 counts that element's sites, in the structure's order.", "The formation energy is relative to graphite, H₂ molecules, α-rhombohedral B, N₂ molecules and F₂ molecules.", "Our list of phases has no other structure of this formula, so none was compared.", "In a crystal of molecules, the gap in r²SCAN+rVV10 was typically 35 to 45% narrower than by G₀W₀ in our tests."], "caution": "Some of these results are doubtful; see the notes after them.", "values": {"formation_energy_eV_per_atom": -1.406, "energy_above_hull_meV_per_atom": 282, "cohesive_energy_eV_per_atom": 4.88, "band_gap_eV": 6.43, "gap_is_direct": false, "least_direct_gap_eV": 6.47, "density_g_per_cm3": 1.99, "volume_Å3_per_atom": 10.58, "magnetic_order": "none", "dimensions_of_bonding": 0, "is_polar": true, "nearest_neighbours_Å": {"C–H": 1.09, "C–N": 1.14, "B–F": 1.37, "C–F": 1.38}, "neighbours": {"C1": "2 H at 1.09 Å (111° apart), 1 F at 1.38 Å and 1 C at 1.46 Å (F–C–C 109°)", "C2": "1 N at 1.14 Å and 1 C at 1.46 Å (N–C–C 179°)", "H1 and H2": "1 C at 1.09 Å", "B": "3 F (1 at 1.37 and 2 at 1.38 Å) and 1 N at 1.60 Å", "N": "1 C at 1.14 Å and 1 B at 1.60 Å (C–N–B 177°)", "F1": "1 C at 1.38 Å", "F2, F3 and F4": "1 B at 1.37 to 1.38 Å"}, "lowest_mixture_of_other_formulas": [{"formula": "NH4BF4", "space_group": "Pnma", "share_of_atoms": 0.5, "formation_energy_eV_per_atom": -1.911, "structure_is_from": "the Materials Project"}, {"formula": "BF3", "space_group": "P2_1/c", "share_of_atoms": 0.2, "formation_energy_eV_per_atom": -3.015, "structure_is_from": "the Materials Project"}, {"formula": "C", "share_of_atoms": 0.188}, {"formula": "CF4", "space_group": "C2/c", "share_of_atoms": 0.062, "formation_energy_eV_per_atom": -2.036, "structure_is_from": "the Materials Project"}, {"formula": "N2", "space_group": "P4_2/mnm", "share_of_atoms": 0.05, "formation_energy_eV_per_atom": -0.047, "structure_is_from": "the Materials Project"}], "energy_above_that_mixture_meV_per_atom": 282}, "measured": ["Measured at 173 K: a = 5.173 Å, b = 5.754 Å, c = 7.927 Å and β = 99.00° (Phillips et al., Inorganic Chemistry, 2005; COD 4300536). The relaxed volume is 9.2% smaller. In the measured cell, the relaxed fractional coordinates put every atom but H within 0.20 Å of its measured place, and every H within 0.36 Å. A measured place of H is often rough, above all where it was found with X-rays, which hardly see H and put it too near the atom that it is bonded to.", "Measured: volume 11.65 Å³/atom (173 K, diffraction)."], "structure": {"cell": {"a": 5.067, "b": 5.498, "c": 7.623, "beta": 94.83}, "sites": [["C", "2a", 0.0458, 0, 0.2077], ["C", "2a", 0.2487, 0.8129, 0.2376], ["H", "2a", -0.0298, 0.0451, 0.3336], ["H", "2a", 0.1341, 0.1589, 0.1504], ["B", "2a", 0.371, 0.9581, 0.7212], ["N", "2a", 0.4057, 0.6649, 0.2595], ["F", "2a", 0.1552, 0.4102, 0.9072], ["F", "2a", 0.162, 0.0531, 0.6156], ["F", "2a", 0.3049, 0.9096, 0.8887], ["F", "2a", 0.4826, 0.7594, 0.6457]], "relaxed_in": "r²SCAN+rVV10", "before_relaxation": {"source": "a measured one from the Crystallography Open Database", "space_group": "P2_1", "cell": {"a": 5.173, "b": 5.754, "c": 7.927, "beta": 99}, "sites": [["C", "2a", 0.0797, 0, 0.2017], ["C", "2a", 0.2768, 0.8147, 0.2295], ["H", "2a", 0.0245, 0.0445, 0.3116], ["H", "2a", 0.1539, 0.1386, 0.1528], ["B", "2a", 0.3473, 0.9699, 0.715], ["N", "2a", 0.4305, 0.6739, 0.2526], ["F", "2a", 0.1293, 0.4188, 0.9082], ["F", "2a", 0.1426, 0.0654, 0.6142], ["F", "2a", 0.2954, 0.9141, 0.8733], ["F", "2a", 0.4577, 0.7916, 0.6406]]}}, "notes_on_the_results": {"notes": ["DFT reaches this structure both by itself and after a learned potential has taken the relaxation's first steps. No distortion of lower symmetry was looked for, except any that an order of spins or orbitals brings, so the crystal may be unstable against one.", "In a separate calculation of its elastic constants at 0 K, a strain lowered the structure's energy, so it came out mechanically unstable. These values are for it undistorted.", "Its volume ends 9% smaller than in the measured structure from which it began. The calculation leaves out thermal and zero-point expansion.", "The strongest bonds, judged by their lengths, form separate C₂H₂BNF₄ groups, and the shortest contact between those is H–F at 2.28 Å. Between atoms other than H it is C–F at 2.75 Å.", "No moments survive from a start with parallel spins.", "The band gap is indirect, from the zone-boundary point k = (0, 0, 0.5) to a point near k = (0.23, 0.01, 0.16). The least direct gap lies at a point near k = (0.11, 0, 0.31). Here k is in the reciprocal axes of the conventional cell."]}, "run_times": {"relaxation_and_ground_state": ["r²SCAN+rVV10 single point, 2 runs (20 atoms, 40 k-points, spin-polarised): 6 to 7 s each on 16 vCPUs (AMD EPYC).", "r²SCAN+rVV10 relaxation, 4 runs (20 atoms): from 9 s (30 k-points, 5 steps) to 19 s (40 k-points, 13 steps) on 16 vCPUs (AMD EPYC), summing to 49 s.", "r²SCAN+rVV10 single point with band energies, 2 runs (20 atoms, 48 k-points): 7 s (bands at 49 k-points) and 11 s (bands at 114 k-points) on 16 vCPUs (AMD EPYC).", "Together these used 21 vCPU-minutes."]}}